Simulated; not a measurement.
{"material": "amorphous SiO₂/largely crystalline HfO₂ with an oxide layer of 50% Mo and 50% Zr", "family": "dipole layers between amorphous silica and largely crystalline hafnia", "design": {"dopant": "Zr", "codopant": "Mo", "share": 50}, "added_cations_1e14_per_cm2": {"Mo": 3.63, "Zr": 3.63}, "method": "Learned potentials made this structure. NEP89 quenched the two films, and PET-MAD relaxed them, and then, with every mass set to 25 u, melted the middle of the stack at 5000 K, held it at 3200 K for 4.5 ps, cooled it to 1400 K in 9 ps and then to 100 K, and relaxed it. r²SCAN at 500 eV (PAW, Γ point, dipole correction) then relaxed it for up to 12 steps, towards 0.12 eV/Å. Atoms tagged 0 stayed where the potentials put them, and those tagged 2 moved as one body. The undoped stacks' and crystalline oxides' values were calculated beforehand in the DFT code, with the same PAW files. A threshold shift is the vacuum step of a blank, which is the same stack with a layer of HfO₂, less this stack's.", "check_against_measurements": "This method missed its check: for six elements, differences between mean shifts were 0.32 V off, where 0.25 was allowed and predicting no change gives 0.44. That supports a large change's direction, and not its size. The other quantities are unchecked. No measured shift was compared for Mo. No measured shift was compared for Zr.", "limits": "There is no silicon channel, gate metal or fixed charge, and the layer was put at the interface by hand. The potentials have no explicit long-range electrostatics. PET-MAD's energies favour large dipoles more than r²SCAN's do, so it probably exaggerates differences between layers. The slab's free faces can set its gap. The melt's height is fixed by an assumed volume for each oxide, which the added thickness mostly repeats.", "note": "This is one small glass. Its step scatters from glass to glass by 0.6 to 1.2 V, depending on the layer, so only the mean of many is a prediction. A state's shares are as the DFT code divides it among the atoms, and another division would give other shares.", "zero_of_the_shifts": "The blank only adds HfO₂ to HfO₂, which should shift nothing, yet its vacuum step lies 0.26 ± 0.05 V from that of the stack with no layer, for an unknown cause. So the zero of these shifts is unsure by about that much, and those from the blank were mostly more negative than the measured ones. This layer's mean shift is negative from the blank and positive from the stack with no layer, so the calculation doesn't show which way it moves a threshold.", "threshold_shift_of_all_cells_V": {"mean": -0.153, "standard_error": 0.071, "cells": 123, "mean_from_the_stack_with_no_layer": 0.115}, "r2SCAN": {"vacuum_step_hafnia_less_silica_eV": -0.885, "slab_gap_eV": 1.998, "highest_filled_state_shares": {"O": 0.96, "Si": 0.0, "Hf": 0.04, "Mo": 0.0, "Zr": 0.0}, "lowest_empty_state_shares": {"O": 0.38, "Si": 0.0, "Hf": 0.04, "Mo": 0.57, "Zr": 0.01}, "threshold_shift_V": -0.977, "largest_force_left_eV_per_angstrom": 2.696, "dopants": {"Mo": {"effective_coordination_number": 4.11, "oxygen_bond_angstrom": 1.807, "share_of_its_oxygens_on_Si": 0.32, "share_of_its_oxygens_on_Hf": 0.42}, "Zr": {"effective_coordination_number": 5.41, "oxygen_bond_angstrom": 2.097, "share_of_its_oxygens_on_Si": 0.33, "share_of_its_oxygens_on_Hf": 0.56}}, "Si_O_Si_bridges": 42, "oxygens_on_one_Si": 12, "O_O_bonds": 0}, "structure_from_the_learned_potentials": {"cell_angstrom": [10.5, 10.5, 30.0], "elements": "O O O O Si O Si O O O O O Si O O Si Si Si O Si Si O O O Si O Si O O Si O O O Si O O O O O Si Si O O Si O O O O O Si Si O O O O O O Si Si O Si O O O Si Si O O Si O O Si O Hf Hf O O O O O O O O O O O O Hf O O Hf Hf O O O Hf Hf O O Hf O Hf Hf O Hf Hf Hf Hf O O Hf O Hf O O O O O O O O O O Hf O O O O Hf Hf Hf Hf O O O O Hf O Hf O O Hf O O O O Mo Zr O Mo O O O O O Zr O O O O O O Zr O Zr O O Mo O Mo O O", "tags": "0100111100100001010001101111000100100000111011001000101111110001101011012121122222111221122212221112111211211122221211112111212221121222222121111111111111111111111111111111", "positions_angstrom": [[7.958, 3.794, 7.641], [6.114, 8.507, 10.006], [5.118, 6.359, 5.341], [9.864, 5.05, 6.09], [2.987, 9.522, 9.625], [1.31, 3.246, 10.137], [1.932, 4.077, 11.437], [5.963, 1.806, 11.768], [9.252, 0.925, 7.792], [0.346, 1.408, 5.659], [2.663, 6.389, 16.619], [6.62, 9.999, 7.655], [1.799, 3.466, 8.603], [5.679, 4.941, 7.43], [5.818, 0.955, 5.482], [10.317, 6.334, 12.01], [1.825, 1.175, 6.337], [7.144, 0.741, 11.467], [1.164, 7.209, 6.548], [4.845, 2.131, 6.033], [5.746, 4.946, 5.797], [5.91, 3.742, 9.671], [6.523, 1.826, 14.299], [1.703, 10.051, 6.342], [4.442, 4.492, 9.896], [8.456, 1.226, 12.315], [6.783, 8.543, 13.017], [7.906, 2.389, 16.775], [5.318, 7.782, 7.671], [0.31, 5.913, 7.122], [3.46, 8.271, 5.996], [3.555, 4.23, 11.245], [8.858, 8.914, 8.821], [5.643, 9.071, 8.604], [3.309, 8.561, 10.897], [2.117, 8.838, 8.421], [7.311, 4.863, 5.332], [4.976, 3.59, 5.281], [1.847, 2.175, 7.625], [2.095, 8.552, 6.823], [9.019, 7.341, 9.336], [9.791, 7.179, 10.732], [6.373, 4.125, 13.078], [9.296, 1.217, 6.163], [0.472, 7.324, 13.157], [3.39, 3.993, 8.764], [4.357, 10.012, 8.922], [9.771, 6.56, 8.147], [7.6, 6.545, 9.645], [6.4, 3.652, 8.114], [5.002, 7.804, 6.071], [8.697, 2.614, 5.587], [8.235, 7.978, 13.435], [8.28, 0.032, 5.613], [10.085, 0.421, 10.091], [9.89, 10.014, 14.323], [1.757, 3.361, 12.865], [8.89, 0.035, 9.098], [5.694, 2.673, 13.115], [1.052, 5.436, 11.444], [6.719, 10.214, 6.018], [3.318, 1.574, 5.759], [5.481, 2.404, 7.543], [0.879, 9.106, 11.456], [0.884, 0.106, 10.959], [8.514, 4.124, 6.144], [2.238, 0.383, 10.119], [6.064, 8.851, 5.393], [2.673, 3.025, 14.158], [7.556, 0.583, 9.912], [1.253, 4.799, 7.854], [6.23, 6.956, 10.419], [6.261, 2.365, 22.896], [9.454, 9.493, 18.036], [7.726, 2.363, 24.288], [0.048, 5.983, 15.464], [0.094, 3.292, 16.9], [1.008, 5.866, 22.899], [1.008, 9.37, 22.895], [1.01, 2.369, 22.905], [8.984, 9.379, 22.698], [3.772, 7.619, 24.654], [5.691, 7.856, 20.917], [0.256, 4.107, 21.099], [0.799, 5.966, 18.482], [6.578, 4.111, 24.718], [3.735, 9.38, 22.699], [1.56, 1.836, 17.061], [5.744, 9.738, 19.018], [3.77, 4.117, 24.665], [5.148, 7.614, 23.189], [7.73, 5.862, 24.287], [2.645, 9.266, 13.739], [1.333, 7.618, 24.707], [8.986, 2.366, 22.706], [5.142, 0.616, 23.188], [9.314, 2.213, 18.327], [0.382, 8.419, 16.634], [8.469, 0.543, 19.005], [10.392, 0.618, 23.19], [6.139, 0.614, 21.126], [1.195, 5.827, 20.471], [1.614, 9.231, 20.806], [6.583, 7.613, 24.714], [4.202, 5.142, 16.301], [7.049, 9.306, 20.616], [7.73, 9.367, 24.284], [6.772, 2.477, 20.657], [0.832, 0.575, 21.181], [0.416, 7.6, 21.15], [2.48, 5.866, 24.284], [6.257, 9.365, 22.899], [2.479, 2.367, 24.293], [9.018, 4.117, 24.662], [2.655, 4.368, 20.446], [1.326, 0.616, 24.717], [2.066, 1.875, 15.12], [4.559, 5.488, 18.365], [0.733, 2.233, 19.074], [8.459, 8.541, 19.536], [9.017, 0.615, 24.663], [0.806, 9.224, 19.014], [5.438, 3.908, 20.915], [4.115, 3.74, 19.276], [6.575, 0.616, 24.713], [5.553, 2.073, 18.96], [3.768, 0.618, 24.661], [1.33, 4.12, 24.719], [10.395, 7.618, 23.186], [1.556, 2.488, 20.802], [1.862, 7.805, 17.857], [10.394, 4.115, 23.193], [8.252, 3.218, 19.663], [8.985, 5.868, 22.702], [9.022, 7.62, 24.655], [3.738, 5.863, 22.702], [2.479, 9.37, 24.283], [3.735, 2.37, 22.707], [5.142, 4.112, 23.193], [8.364, 8.783, 16.412], [6.259, 5.861, 22.902], [1.119, 4.962, 16.655], [2.643, 7.318, 19.879], [2.7, 4.373, 15.089], [4.959, 6.045, 10.069], [3.348, 1.902, 19.977], [6.342, 1.959, 16.114], [9.764, 7.747, 15.044], [3.675, 8.555, 17.797], [9.88, 1.016, 13.454], [0.795, 1.085, 12.285], [5.883, 8.651, 14.323], [3.293, 0.696, 17.642], [9.089, 5.471, 12.649], [9.797, 2.332, 14.487], [7.374, 5.774, 13.581], [3.139, 6.727, 12.916], [5.189, 3.277, 16.422], [6.249, 7.346, 17.859], [6.725, 9.834, 12.102], [10.406, 0.675, 17.204], [3.439, 9.952, 20.161], [4.748, 7.502, 19.11], [4.17, 2.662, 13.622], [6.64, 7.753, 16.032], [5.574, 6.028, 15.236], [6.375, 7.109, 12.092], [2.295, 8.151, 12.519], [2.761, 3.589, 17.613], [4.36, 0.47, 19.024], [5.829, 0.426, 16.646], [8.06, 6.402, 15.354]]}, "structure_after_r2SCAN": {"cell_angstrom": [10.5, 10.5, 30.0], "elements": "O O O O Si O Si O O O O O Si O O Si Si Si O Si Si O O O Si O Si O O Si O O O Si O O O O O Si Si O O Si O O O O O Si Si O O O O O O Si Si O Si O O O Si Si O O Si O O Si O Hf Hf O O O O O O O O O O O O Hf O O Hf Hf O O O Hf Hf O O Hf O Hf Hf O Hf Hf Hf Hf O O Hf O Hf O O O O O O O O O O Hf O O O O Hf Hf Hf Hf O O O O Hf O Hf O O Hf O O O O Mo Zr O Mo O O O O O Zr O O O O O O Zr O Zr O O Mo O Mo O O", "tags": "0100111100100001010001101111000100100000111011001000101111110001101011012121122222111221122212221112111211211122221211112111212221121222222121111111111111111111111111111111", "positions_angstrom": [[7.958, 3.794, 7.641], [6.101, 8.466, 9.991], [5.118, 6.359, 5.341], [9.864, 5.05, 6.09], [2.988, 9.527, 9.619], [1.359, 3.26, 10.163], [2.002, 4.141, 11.437], [6.076, 1.55, 11.933], [9.252, 0.925, 7.792], [0.346, 1.408, 5.659], [3.133, 6.286, 16.774], [6.62, 9.999, 7.655], [1.799, 3.466, 8.603], [5.679, 4.941, 7.43], [5.818, 0.955, 5.482], [10.398, 6.336, 11.924], [1.825, 1.175, 6.337], [7.284, 0.566, 11.528], [1.164, 7.209, 6.548], [4.845, 2.131, 6.033], [5.746, 4.946, 5.797], [5.925, 3.721, 9.672], [6.351, 1.588, 14.613], [1.703, 10.051, 6.342], [4.455, 4.482, 9.856], [8.59, 0.984, 12.409], [6.741, 8.344, 12.977], [8.017, 1.904, 16.801], [5.318, 7.782, 7.671], [0.31, 5.913, 7.122], [3.46, 8.271, 5.996], [3.609, 4.253, 11.22], [8.858, 8.914, 8.821], [5.643, 9.071, 8.604], [3.289, 8.567, 10.892], [2.117, 8.838, 8.421], [7.311, 4.863, 5.332], [4.976, 3.59, 5.281], [1.847, 2.175, 7.625], [2.095, 8.552, 6.823], [9.024, 7.349, 9.327], [9.816, 7.259, 10.722], [6.75, 3.754, 13.206], [9.296, 1.217, 6.163], [0.509, 7.292, 13.124], [3.398, 3.98, 8.734], [4.357, 10.012, 8.922], [9.771, 6.56, 8.147], [7.627, 6.523, 9.607], [6.4, 3.652, 8.114], [5.002, 7.804, 6.071], [8.697, 2.614, 5.587], [8.108, 7.777, 13.679], [8.28, 0.032, 5.613], [10.159, 0.42, 10.066], [10.139, 9.781, 14.334], [1.864, 3.584, 12.947], [8.94, 0.03, 9.105], [5.843, 2.433, 13.274], [1.164, 5.528, 11.297], [6.719, 10.214, 6.018], [3.318, 1.574, 5.759], [5.481, 2.404, 7.543], [0.887, 9.209, 11.596], [0.933, 0.177, 10.996], [8.514, 4.124, 6.144], [2.274, 0.394, 10.122], [6.064, 8.851, 5.393], [2.889, 3.145, 14.144], [7.632, 0.563, 9.952], [1.253, 4.799, 7.854], [6.249, 6.906, 10.376], [6.584, 1.866, 22.799], [9.667, 9.308, 18.026], [8.049, 1.863, 24.192], [0.54, 5.882, 15.497], [0.278, 3.196, 16.943], [1.331, 5.366, 22.802], [1.332, 8.87, 22.799], [1.334, 1.869, 22.808], [9.307, 8.879, 22.601], [4.095, 7.12, 24.558], [5.998, 7.291, 20.813], [0.595, 3.657, 20.997], [1.154, 5.7, 18.446], [6.901, 3.612, 24.621], [4.058, 8.88, 22.602], [1.741, 1.61, 16.957], [6.01, 9.12, 18.926], [4.093, 3.618, 24.568], [5.471, 7.114, 23.092], [8.054, 5.363, 24.19], [2.742, 9.25, 13.769], [1.656, 7.119, 24.611], [9.31, 1.867, 22.609], [5.465, 0.116, 23.091], [9.575, 2.038, 18.278], [0.564, 8.261, 16.648], [8.743, 0.362, 19.073], [10.715, 0.119, 23.094], [6.474, 0.11, 21.058], [1.578, 5.33, 20.418], [1.939, 8.778, 20.775], [6.907, 7.114, 24.617], [4.793, 5.26, 16.382], [7.281, 8.833, 20.56], [8.054, 8.868, 24.188], [7.091, 1.944, 20.445], [1.19, 0.122, 21.116], [0.782, 7.11, 21.066], [2.804, 5.366, 24.188], [6.581, 8.865, 22.802], [2.802, 1.867, 24.196], [9.341, 3.618, 24.565], [3.007, 3.857, 20.348], [1.65, 0.116, 24.62], [2.174, 1.99, 15.036], [4.836, 5.118, 18.563], [0.975, 1.85, 19.016], [8.695, 8.2, 19.402], [9.341, 0.116, 24.566], [1.008, 8.919, 19.039], [5.717, 3.296, 20.765], [4.447, 3.24, 19.075], [6.898, 0.116, 24.617], [5.874, 1.542, 18.682], [4.092, 0.119, 24.564], [1.653, 3.62, 24.623], [10.719, 7.119, 23.089], [1.909, 2.019, 20.694], [2.023, 7.589, 17.818], [10.718, 3.616, 23.097], [8.454, 3.024, 19.552], [9.308, 5.369, 22.605], [9.346, 7.12, 24.558], [4.061, 5.364, 22.605], [2.802, 8.871, 24.186], [4.059, 1.871, 22.61], [5.466, 3.612, 23.096], [8.534, 8.577, 16.448], [6.582, 5.362, 22.806], [1.559, 4.691, 16.656], [2.994, 7.014, 19.8], [3.215, 4.379, 15.171], [4.965, 6.036, 9.985], [3.624, 1.377, 19.699], [6.338, 1.637, 16.457], [9.998, 7.48, 15.08], [3.797, 8.638, 17.888], [10.032, 0.815, 13.526], [0.862, 1.192, 12.298], [5.836, 8.644, 14.265], [3.4, 0.472, 17.379], [9.251, 5.407, 12.54], [9.843, 2.046, 14.649], [7.567, 5.493, 13.603], [3.149, 6.722, 12.902], [5.44, 3.24, 16.728], [5.731, 6.813, 17.15], [6.934, 9.593, 12.024], [10.574, 0.478, 17.094], [3.772, 9.555, 20.148], [4.945, 7.163, 19.073], [4.276, 2.643, 13.483], [6.878, 7.676, 15.73], [5.904, 5.907, 14.8], [6.434, 6.941, 12.044], [2.342, 8.176, 12.537], [2.888, 3.284, 17.594], [4.465, -0.168, 18.692], [5.848, -0.018, 16.739], [8.374, 6.122, 15.368]]}, "run_times": ["melt and quench of 2 cells with the learned potential PET-MAD, 64 runs (172 atoms): 2,144 to 6,633 s each on 4 vCPUs (AMD EPYC, Intel Xeon).", "r²SCAN relaxation, 127 runs (172 atoms): 118 to 975 s each on 16 vCPUs (AMD EPYC, Intel Xeon).", "HSE06 single point, 4 runs (172 atoms): 532 to 841 s each on 16 vCPUs (AMD EPYC)."]}